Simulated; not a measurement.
{"material": "amorphous SiO₂/largely crystalline HfO₂ with an oxide layer of 50% Ca and 50% Ta", "family": "dipole layers between amorphous silica and largely crystalline hafnia", "design": {"dopant": "Ta", "codopant": "Ca", "share": 50}, "added_cations_1e14_per_cm2": {"Ca": 3.63, "Ta": 3.63}, "method": "Learned potentials made this structure. NEP89 quenched the two films, and PET-MAD relaxed them, and then, with every mass set to 25 u, melted the middle of the stack at 5000 K, held it at 3200 K for 4.5 ps, cooled it to 1400 K in 9 ps and then to 100 K, and relaxed it. r²SCAN at 500 eV (PAW, Γ point, dipole correction) then relaxed it for up to 12 steps, towards 0.12 eV/Å. Atoms tagged 0 stayed where the potentials put them, and those tagged 2 moved as one body. The undoped stacks' and crystalline oxides' values were calculated beforehand in the DFT code, with the same PAW files. A threshold shift is the vacuum step of a blank, which is the same stack with a layer of HfO₂, less this stack's.", "check_against_measurements": "This method missed its check: for six elements, differences between mean shifts were 0.32 V off, where 0.25 was allowed and predicting no change gives 0.44. That supports a large change's direction, and not its size. The other quantities are unchecked. No measured shift was compared for Ca.", "limits": "There is no silicon channel, gate metal or fixed charge, and the layer was put at the interface by hand. The potentials have no explicit long-range electrostatics. PET-MAD's energies favour large dipoles more than r²SCAN's do, so it probably exaggerates differences between layers. The slab's free faces can set its gap. The melt's height is fixed by an assumed volume for each oxide, which the added thickness mostly repeats.", "note": "This is one small glass. Its step scatters from glass to glass by 0.6 to 1.2 V, depending on the layer, so only the mean of many is a prediction. A state's shares are as the DFT code divides it among the atoms, and another division would give other shares.", "zero_of_the_shifts": "The blank only adds HfO₂ to HfO₂, which should shift nothing, yet its vacuum step lies 0.26 ± 0.05 V from that of the stack with no layer, for an unknown cause. So the zero of these shifts is unsure by about that much, and those from the blank were mostly more negative than the measured ones.", "threshold_shift_of_all_cells_V": {"mean": -0.554, "standard_error": 0.076, "cells": 128, "mean_from_the_stack_with_no_layer": -0.289}, "r2SCAN": {"vacuum_step_hafnia_less_silica_eV": -0.971, "slab_gap_eV": 3.592, "highest_filled_state_shares": {"O": 0.95, "Si": 0.02, "Hf": 0.02, "Ta": 0.0, "Ca": 0.01}, "lowest_empty_state_shares": {"O": 0.35, "Si": 0.02, "Hf": 0.02, "Ta": 0.6, "Ca": 0.02}, "threshold_shift_V": -0.622, "largest_force_left_eV_per_angstrom": 0.54, "dopants": {"Ca": {"effective_coordination_number": 4.06, "oxygen_bond_angstrom": 2.289, "share_of_its_oxygens_on_Si": 0.93, "share_of_its_oxygens_on_Hf": 0.07}, "Ta": {"effective_coordination_number": 4.47, "oxygen_bond_angstrom": 1.895, "share_of_its_oxygens_on_Si": 0.41, "share_of_its_oxygens_on_Hf": 0.47}}, "Si_O_Si_bridges": 40, "oxygens_on_one_Si": 16, "O_O_bonds": 0}, "structure_from_the_learned_potentials": {"cell_angstrom": [10.5, 10.5, 29.0], "elements": "O O O Si O O Si O O Si Si Si O O Si Si O Si O Si O Si Si Si O O Si O Si O O O Si Si O O Si O O Si O O Si O O O O O O O O O O Si O Si Si O O Si O O O O O O O O Si O O O O O O O Hf Hf Hf Hf Hf Hf O Hf O Hf O O O O Hf O Hf O O O Hf O O Hf O O O O O O Hf Hf O O O O Hf Hf O O O O O O O O O O Hf O O O O O Hf Hf Hf Hf O Hf O Hf O O O O O Hf O Ta O Ca O O Ca O Ca O O O O Ta O O Ca O Ta O O Ta", "tags": "1001000010000011101111011111001000101000010000101111001100011000011101012112222121111112122211222211221111112121212121112122212122112222121212211111111111111111111111", "positions_angstrom": [[9.31, 0.1, 11.111], [1.394, 6.51, 7.352], [8.62, 4.161, 5.095], [9.788, 7.462, 10.867], [8.257, 10.079, 8.635], [5.277, 7.773, 5.567], [3.845, 8.242, 6.135], [9.301, 0.424, 6.533], [4.701, 8.224, 10.188], [4.896, 7.31, 8.845], [1.675, 0.043, 8.72], [8.517, 4.153, 8.223], [9.757, 8.275, 7.266], [2.667, 0.768, 7.684], [8.08, 9.847, 10.208], [6.495, 2.886, 11.298], [6.492, 1.815, 12.459], [6.628, 7.547, 6.421], [4.711, 5.791, 9.472], [2.685, 1.704, 10.776], [4.017, 2.022, 9.858], [7.695, 4.904, 15.294], [4.367, 3.67, 6.138], [4.411, 7.909, 11.786], [7.662, 5.584, 13.87], [9.295, 6.104, 11.644], [8.063, 5.226, 11.072], [0.0, 8.371, 11.998], [2.022, 5.938, 5.97], [6.277, 7.185, 7.988], [8.4, 8.248, 10.537], [3.202, 4.806, 6.003], [3.911, 0.792, 6.673], [8.727, 9.536, 7.184], [6.443, 2.59, 9.652], [3.847, 7.892, 7.739], [9.852, 9.81, 12.494], [3.892, 2.138, 5.715], [4.679, 3.568, 7.727], [0.535, 7.675, 8.073], [0.061, 2.708, 6.264], [7.961, 3.671, 11.54], [7.195, 4.681, 5.765], [7.486, 8.92, 6.353], [1.434, 8.998, 8.317], [0.747, 5.16, 5.253], [8.637, 9.656, 13.505], [3.81, 9.864, 5.892], [0.133, 7.125, 9.554], [6.658, 10.292, 10.57], [5.562, 8.482, 12.701], [3.133, 1.159, 12.278], [7.202, 4.192, 7.303], [10.064, 4.243, 5.914], [7.696, 3.253, 15.291], [5.136, 5.454, 11.009], [5.148, 2.332, 8.656], [7.341, 6.294, 5.704], [0.371, 0.977, 8.519], [4.411, 0.882, 15.664], [1.53, 2.763, 10.861], [2.702, 7.331, 5.38], [9.688, 4.899, 7.366], [8.979, 2.593, 8.34], [5.714, 4.137, 5.287], [5.236, 3.93, 11.467], [6.672, 6.04, 11.248], [8.364, 5.062, 9.506], [9.943, 1.676, 7.388], [4.146, 6.318, 11.956], [5.21, 1.019, 7.669], [2.181, 0.214, 10.216], [9.974, 0.887, 23.905], [4.24, 2.491, 15.296], [9.643, 2.114, 19.476], [1.225, 3.28, 21.889], [2.977, 4.698, 22.37], [1.225, 2.035, 23.477], [8.23, 7.28, 23.48], [9.875, 6.1, 17.762], [6.477, 4.699, 22.37], [8.262, 3.464, 19.788], [1.202, 3.144, 15.35], [8.222, 8.426, 19.654], [0.94, 4.718, 18.213], [2.993, 0.461, 18.567], [6.506, 7.262, 19.918], [8.236, 8.529, 21.898], [9.592, 1.896, 16.902], [1.226, 5.808, 22.09], [9.978, 9.944, 22.383], [1.228, 8.529, 21.897], [1.053, 3.309, 19.681], [10.032, 7.209, 19.553], [9.981, 8.576, 23.86], [2.976, 8.578, 23.853], [8.226, 2.033, 23.475], [2.974, 3.33, 23.845], [8.159, 10.11, 18.357], [6.491, 5.915, 18.27], [9.975, 3.329, 23.85], [4.725, 0.559, 22.086], [1.341, 1.327, 19.284], [10.019, 9.698, 20.165], [1.888, 9.0, 14.802], [2.956, 9.655, 20.244], [4.706, 8.273, 19.758], [3.036, 5.727, 18.382], [4.728, 5.812, 22.082], [3.021, 5.187, 16.333], [6.474, 3.329, 23.841], [2.922, 7.062, 20.002], [2.974, 9.946, 22.379], [6.278, 0.404, 18.46], [2.981, 6.135, 23.898], [6.454, 4.54, 20.26], [8.228, 0.556, 22.091], [10.016, 4.461, 20.364], [4.679, 9.619, 18.256], [2.961, 4.294, 20.13], [2.976, 0.889, 23.901], [8.095, 7.295, 17.966], [1.224, 0.557, 22.092], [4.723, 3.286, 21.887], [6.476, 9.947, 22.378], [6.775, 2.272, 19.044], [6.478, 6.136, 23.898], [1.343, 9.581, 18.196], [8.232, 3.28, 21.889], [8.229, 5.809, 22.086], [10.086, 0.438, 18.401], [4.88, 3.298, 19.735], [4.724, 2.035, 23.471], [4.729, 7.282, 23.476], [9.977, 6.134, 23.902], [9.978, 4.695, 22.375], [10.169, 7.319, 16.11], [1.228, 7.281, 23.481], [2.782, 2.8, 17.961], [6.479, 8.578, 23.85], [6.435, 9.771, 20.215], [4.727, 8.534, 21.894], [6.474, 0.889, 23.899], [1.271, 8.246, 19.79], [4.16, 0.027, 14.279], [0.91, 8.619, 16.421], [10.222, 9.996, 16.475], [10.091, 2.297, 11.686], [3.099, 0.554, 16.545], [4.837, 4.512, 18.211], [7.522, 7.615, 13.224], [4.656, 6.964, 18.158], [5.206, 0.142, 11.978], [8.332, 4.801, 18.34], [5.882, 0.667, 16.31], [9.343, 4.915, 15.898], [0.684, 0.162, 12.935], [2.479, 10.089, 13.361], [6.675, 5.599, 16.307], [4.544, 1.383, 19.382], [7.513, 1.15, 14.419], [9.555, 2.137, 13.884], [9.754, 3.021, 15.499], [3.066, 8.79, 12.182], [1.546, 7.208, 17.804], [2.836, 3.39, 16.221]]}, "structure_after_r2SCAN": {"cell_angstrom": [10.5, 10.5, 29.0], "elements": "O O O Si O O Si O O Si Si Si O O Si Si O Si O Si O Si Si Si O O Si O Si O O O Si Si O O Si O O Si O O Si O O O O O O O O O O Si O Si Si O O Si O O O O O O O O Si O O O O O O O Hf Hf Hf Hf Hf Hf O Hf O Hf O O O O Hf O Hf O O O Hf O O Hf O O O O O O Hf Hf O O O O Hf Hf O O O O O O O O O O Hf O O O O O Hf Hf Hf Hf O Hf O Hf O O O O O Hf O Ta O Ca O O Ca O Ca O O O O Ta O O Ca O Ta O O Ta", "tags": "1001000010000011101111011111001000101000010000101111001100011000011101012112222121111112122211222211221111112121212121112122212122112222121212211111111111111111111111", "positions_angstrom": [[9.155, 0.165, 11.058], [1.394, 6.51, 7.352], [8.62, 4.161, 5.095], [9.73, 7.5, 10.853], [8.257, 10.079, 8.635], [5.277, 7.773, 5.567], [3.845, 8.242, 6.135], [9.301, 0.424, 6.533], [4.744, 8.224, 10.202], [4.896, 7.31, 8.845], [1.675, 0.043, 8.72], [8.517, 4.153, 8.223], [9.757, 8.275, 7.266], [2.667, 0.768, 7.684], [7.966, 9.843, 10.181], [6.433, 2.944, 11.302], [6.418, 1.844, 12.444], [6.628, 7.547, 6.421], [4.583, 5.809, 9.445], [2.636, 1.798, 10.683], [4.001, 2.048, 9.825], [7.524, 5.117, 15.077], [4.367, 3.67, 6.138], [4.478, 7.956, 11.818], [7.576, 5.712, 13.615], [9.299, 6.124, 11.604], [8.012, 5.282, 11.098], [-0.054, 8.476, 11.943], [2.022, 5.938, 5.97], [6.277, 7.185, 7.988], [8.343, 8.269, 10.493], [3.202, 4.806, 6.003], [3.911, 0.792, 6.673], [8.727, 9.536, 7.184], [6.425, 2.617, 9.658], [3.847, 7.892, 7.739], [9.768, 9.907, 12.406], [3.892, 2.138, 5.715], [4.679, 3.568, 7.727], [0.535, 7.675, 8.073], [0.061, 2.708, 6.264], [7.88, 3.722, 11.567], [7.195, 4.681, 5.765], [7.486, 8.92, 6.353], [1.434, 8.998, 8.317], [0.747, 5.16, 5.253], [8.62, 9.781, 13.497], [3.81, 9.864, 5.892], [0.112, 7.163, 9.555], [6.533, 10.314, 10.474], [5.611, 8.549, 12.753], [3.061, 1.346, 12.213], [7.202, 4.192, 7.303], [10.064, 4.243, 5.914], [7.65, 3.482, 15.177], [5.079, 5.491, 10.969], [5.148, 2.332, 8.656], [7.341, 6.294, 5.704], [0.371, 0.977, 8.519], [4.188, 1.407, 15.392], [1.475, 2.845, 10.659], [2.702, 7.331, 5.38], [9.688, 4.899, 7.366], [8.979, 2.593, 8.34], [5.714, 4.137, 5.287], [5.16, 3.968, 11.456], [6.608, 6.063, 11.059], [8.398, 5.01, 9.538], [9.943, 1.676, 7.388], [4.156, 6.376, 11.972], [5.21, 1.019, 7.669], [2.178, 0.252, 10.214], [9.579, 1.389, 23.583], [4.087, 2.983, 14.905], [9.248, 2.693, 19.012], [0.829, 3.782, 21.567], [2.582, 5.199, 22.048], [0.829, 2.536, 23.155], [7.835, 7.781, 23.158], [9.448, 6.599, 17.426], [6.081, 5.2, 22.048], [7.876, 3.998, 19.487], [1.109, 3.868, 14.712], [7.811, 8.966, 19.318], [0.539, 5.379, 17.981], [2.604, 0.881, 18.242], [6.12, 7.764, 19.574], [7.841, 9.03, 21.575], [10.028, 2.416, 16.577], [0.831, 6.31, 21.768], [9.582, 10.445, 22.061], [0.833, 9.031, 21.575], [0.675, 3.861, 19.337], [9.586, 7.752, 19.226], [9.585, 9.078, 23.537], [2.581, 9.079, 23.531], [7.83, 2.534, 23.153], [2.579, 3.832, 23.523], [7.781, 10.718, 18.104], [6.099, 6.435, 17.929], [9.58, 3.83, 23.528], [4.33, 1.061, 21.764], [1.047, 1.9, 18.98], [9.664, 10.23, 19.849], [1.608, 9.38, 14.699], [2.552, 10.12, 19.92], [4.292, 8.73, 19.434], [2.621, 6.151, 17.975], [4.332, 6.314, 21.76], [2.795, 5.819, 15.911], [6.078, 3.831, 23.519], [2.484, 7.545, 19.587], [2.579, 10.448, 22.057], [5.879, 0.941, 18.208], [2.586, 6.637, 23.576], [6.062, 5.087, 19.932], [7.833, 1.057, 21.769], [9.621, 4.962, 20.054], [4.296, 10.106, 17.958], [2.592, 4.8, 19.797], [2.58, 1.391, 23.579], [7.653, 7.878, 17.597], [0.828, 1.059, 21.77], [4.328, 3.787, 21.564], [6.08, 10.448, 22.056], [6.365, 2.783, 18.838], [6.082, 6.637, 23.575], [0.933, 10.107, 17.828], [7.836, 3.782, 21.567], [7.833, 6.31, 21.764], [9.745, 0.974, 18.1], [4.507, 3.832, 19.422], [4.329, 2.537, 23.149], [4.334, 7.783, 23.154], [9.581, 6.635, 23.58], [9.582, 5.197, 22.052], [9.608, 7.794, 15.697], [0.832, 7.782, 23.159], [2.298, 3.663, 17.488], [6.083, 9.079, 23.528], [6.026, 10.262, 19.912], [4.332, 9.036, 21.572], [6.078, 1.39, 23.577], [0.844, 8.741, 19.46], [3.962, 0.275, 14.218], [0.359, 9.097, 16.094], [9.628, 10.464, 16.214], [10.012, 2.37, 11.423], [2.838, 1.271, 16.281], [4.496, 4.987, 17.84], [7.414, 7.854, 13.894], [4.268, 7.443, 17.819], [5.136, 0.188, 11.924], [7.924, 5.358, 18.065], [5.629, 1.172, 16.106], [9.145, 5.272, 15.699], [0.587, 0.34, 12.723], [2.384, 10.271, 13.19], [6.496, 6.014, 15.933], [4.085, 1.958, 18.971], [7.546, 1.316, 14.378], [9.467, 2.37, 13.665], [9.767, 3.446, 15.135], [3.136, 8.902, 12.188], [1.031, 7.748, 17.409], [2.666, 4.009, 15.742]]}, "run_times": ["melt and quench of 2 cells with the learned potential PET-MAD, 64 runs (166 atoms): 2,098 to 5,606 s each on 4 vCPUs (AMD EPYC, Intel Xeon).", "r²SCAN relaxation, 128 runs (166 atoms): 123 to 838 s each on 16 vCPUs (AMD EPYC, Intel Xeon).", "HSE06 single point, 4 runs (166 atoms): 647 to 908 s each on 16 vCPUs (AMD EPYC, Intel Xeon)."]}